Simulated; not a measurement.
{"formula": "Rb3TaS4", "space_group": "Pnma", "property": "spin–orbit splittings at the band edges", "method": {"name": "r²SCAN with spin–orbit coupling", "program": "dft", "known_error": "In our tests on 11 semiconductors with no atom heavier than tellurium, r²SCAN's split-off energies were typically 5% under the measured ones (in Carrier and Wei, arXiv:cond-mat/0403409), while its gaps are usually too narrow, and its spin splittings have had only one test against measurement (Sakano et al., arXiv:1205.3005)."}, "notes": ["The bands, and so the gap, were made self-consistent with spin–orbit coupling, with no atom moved.", "The crystal has an inversion, which with time reversal keeps every level twofold, so no band's spins are split.", "The remaining notes are on the crystal's structure and ground state.", "The gap in r²SCAN+rVV10 is typically 20 to 30% too narrow, by our tests."], "structure": {"cell": {"a": 9.559, "b": 10.975, "c": 9.601}, "sites": [["Rb", "4c", 0.1422, 0.25, 0.0853], ["Rb", "8d", 0.0509, 0.5419, 0.29], ["Ta", "4c", 0.2179, 0.25, 0.5159], ["S", "4c", -0.0015, 0.25, 0.4226], ["S", "4c", 0.1999, 0.25, 0.7516], ["S", "8d", 0.1672, 0.5786, 0.9494]], "relaxed_in": "r²SCAN+rVV10", "starting_structure": "a calculated one from the Materials Project"}, "values": {"r²SCAN_gap_without_the_coupling_eV": 3.2, "r²SCAN_gap_with_the_coupling_eV": 3.18, "valence_top_at": "Γ", "conduction_bottom_at": "Γ", "valence_spin_splitting_meV": 0, "valence_spin_splitting_coefficient_α_eV_Å": 0, "conduction_spin_splitting_meV": 0, "conduction_spin_splitting_coefficient_α_eV_Å": 0}, "ground_state": {"method": "r²SCAN+rVV10", "program": "dft", "energy_above_hull_meV_per_atom": 0, "magnetic_order": "none"}, "notes_on_the_results": {"notes": ["Without the coupling, neither edge is a threefold level that lies clear of the other bands, so no split-off energy is given."]}, "run_times": {"this_property": ["r²SCAN single point, 2 runs (32 atoms): 15 s (3×3×3 k-mesh) and 18 s (36 k-points) on 16 vCPUs (AMD EPYC).", "r²SCAN single point with band energies, 2 runs (32 atoms, 3×3×3 k-mesh): 14 s (bands at 4 k-points) and 37 s (bands at 46 k-points) on 16 vCPUs (AMD EPYC).", "r²SCAN+SOC single point with band energies (32 atoms, 3×3×3 k-mesh, with a search for the band edges over many further k-points): 60 s on 16 vCPUs (AMD EPYC).", "Together these used 38 vCPU-minutes."]}}